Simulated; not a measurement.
{"formula": "AgCoO2", "space_group": "P6_3/mmc", "property": "point defect", "of": {"defect": "Li on Ag's site", "site": ["Ag", "2a", 0, 0, 0]}, "method": {"name": "HSE06 supercell at one k-point, with the atoms held where r²SCAN left them after a search in PBEsol, and corrected for its size", "program": "VASP 6.6.1, with our DFT code for the band gap and the permittivities, and pydefect 0.10.1 for the correction"}, "notes": ["VASP then ran HSE06 on one of the defect's structures and on the perfect cell, with the atoms held. Those are the states that were stable in r²SCAN or might become so, and the hybrid hasn't tested any other charge. The valence-band top is the perfect cell's highest level, moved by r²SCAN's step from its k-point to the true top, and the gap of 2.8 eV is HSE06's by our DFT code.", "An electron that might trap itself beside it wasn't sought. Only the nearest neighbours are listed, so longer bonds may be left out. The host's Co may turn high-spin beside a defect, which wasn't sought, so lower states may have been missed.", "HSE06 may make the gap of a non-magnetic compound of Co far too wide, as it does pyrite's by over 1 eV, so levels may lie nearer one edge or both than is given.", "The remaining notes are on the crystal's structure and ground state.", "r²SCAN puts Cu's and Ag's filled d levels too high, so such a compound's gap is typically 0.8 to 1.5 eV too narrow, and can close."], "structure": {"cell": {"a": 2.859, "c": 24.565}, "sites": [["Ag", "2a", 0, 0, 0], ["Ag", "2c", "1/3", "2/3", 0.25], ["Co", "4f", "1/3", "2/3", 0.625], ["O", "4e", 0, 0, 0.0861], ["O", "4f", "1/3", "2/3", 0.1639]], "relaxed_in": "r²SCAN", "starting_structure": "a calculated one from the Materials Project"}, "values": {"host_band_gap_eV": 2.76, "stable_charges": [0], "transition_levels": []}, "ground_state": {"method": "r²SCAN", "program": "our DFT code", "energy_above_hull_meV_per_atom": 0, "magnetic_order": "none"}, "notes_on_the_results": {"notes": ["Charges from +2 to −2 were calculated, in a supercell of 144 atoms whose images lie 8.6 Å apart. There, at one mean-value k-point, away from Γ, VASP relaxed 13 defect structures with PBEsol, and then, with r²SCAN, the best at each charge that the defect held. A relaxation stops, often at its first step in the second functional, once it is predicted to gain under 4 meV more in the first or 8 meV in the second, and that gain is counted. One that runs out of steps may have up to 50 meV left. The size correction (after Kumagai and Oba) uses a static permittivity of 11.2 to 13.1 by axis. Of two sites it is on the one that is lowest at a charge of 0, by 0.00 eV in PBEsol. Its other charges were started only there, and on another site its levels may differ.", "The defect is neutral at every Fermi level, with no level found in the gap. No positive state was found to be stable in the gap. No negative state was found to be stable in the gap.", "Counting from the valence-band top, the study from r²SCAN's energies, in the same gap, has no level in the gap.", "At a charge of 0, it has 2 O at 2.03 Å, where Ag had 2 O at 2.12 Å."], "on_the_method": {"known_error": "This sort of defect wasn't checked systematically, but donors' levels deeper than 0.1 eV were 0.3 eV from measured ones on average, and anion vacancies' 0.5 eV."}}, "run_times": {"this_property": ["Our DFT code, r²SCAN single point (16 atoms, 64 k-points): 5 s on 4 vCPUs (AMD EPYC).", "Our DFT code, HSE06 single point with band energies (16 atoms, 200 k-points, bands at 4 k-points): 2.2 min on 16 vCPUs (Intel Xeon).", "Our DFT code, r²SCAN single point with band energies (16 atoms, 200 k-points, bands at 4 k-points): 9 s on 4 vCPUs (AMD EPYC).", "Our DFT code, r²SCAN DFPT Γ-point phonons, permittivity and Born charges with their ground state (16 atoms, 242 k-points, further k-points of its own for the field's response): 3.3 min on 16 vCPUs (Intel Xeon).", "pydefect, finite-size charge corrections, 10 runs: 2 s each on 4 vCPUs (AMD EPYC), summing to 20 s.", "Its runs, timed or not, include those on the perfect crystal, and the semilocal search for the defect's structures."]}}